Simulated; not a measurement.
{"formula": "Ba2Rh2Sn", "space_group": "C2/c", "property": "Bader charges", "method": {"name": "r²SCAN, with Bader's analysis of the density", "program": "our DFT code", "known_error": "In our tests on over 100 crystals, our DFT code's and VASP's mean charges of an element differed by 0.01 e in the median, and by about 0.3 e at most, in perchlorates, where our DFT code's match a calculation with all the electrons."}, "notes": ["A Bader charge is not an oxidation state: in a salt it's usually smaller, and in an alloy it also counts how the atoms share the space.", "Our own script averages the atoms' charges, and gives any maximum of the density on a bond between two like atoms of a non-metal or metalloid to those atoms.", "Electrons between the atoms, as in an electride, count as an atom's unless the density has a maximum there.", "The values leave out spin–orbit coupling."], "values": {"mean_charges_e": {"Ba": 1.13, "Rh": -1.02, "Sn": -0.21}, "mean_basin_volumes_Å3": {"Ba": 26.8, "Rh": 25.8, "Sn": 28.1}}, "structure": {"cell": {"a": 10.45, "b": 6.409, "c": 8.149, "beta": 102.12}, "sites": [["Ba", "8f", 0.1451, 0.1336, 0.1435], ["Rh", "8f", 0.1394, 0.3593, 0.5013], ["Sn", "4e", 0, 0.6017, 0.25]], "relaxed_in": "r²SCAN", "starting_structure": "a calculated one from the Open Quantum Materials Database"}, "ground_state": {"method": "r²SCAN", "program": "our DFT code", "energy_above_hull_meV_per_atom": 0, "magnetic_order": "none"}, "run_times": {"this_property": ["Our DFT code, r²SCAN single point with Bader charges (10 atoms, 320 k-points): 14 s on 16 vCPUs (AMD EPYC)."]}}